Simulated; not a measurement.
{"step": "H in the O vacancy + H on a nearby anion → the vacancy + H₂, in a cell of charge +2", "site": "a vacancy of O", "place": "1.4 Å into the amorphous Al₂O₃ from interface 2, amorphous In₃GaZn₂O₈ over amorphous Al₂O₃", "stack": "amorphous Al₂O₃ on amorphous In₃GaZn₂O₈", "series": ["the reactions of one O vacancy (at O194, a vacancy of O) in a stack of amorphous Al₂O₃ on amorphous In₃GaZn₂O₈, by the reagent", "the step H in the O vacancy + H on a nearby anion → the vacancy + H₂, in a cell of charge +2, at the O vacancy of amorphous Al₂O₃ in a stack of amorphous Al₂O₃ on amorphous In₃GaZn₂O₈, by its depth at interface 2, amorphous In₃GaZn₂O₈ over amorphous Al₂O₃", "H in the O vacancy + H on a nearby anion → the vacancy + H₂, in a cell of charge +2, at the vacancy that O194 leaves in a stack of amorphous Al₂O₃ on amorphous InGa₃Zn₂O₈, and in stacks made from the same glass, by the channel's share of In among In and Ga"], "model": "The clean cell has 270 atoms and is 11.0 × 11.0 Å in the plane. It repeats 15 Å of amorphous In₃GaZn₂O₈ and 12 Å of amorphous Al₂O₃, with no vacuum. The periodic stack has 15 Å of amorphous In₃GaZn₂O₈ and 12 Å of amorphous Al₂O₃, with two abrupt interfaces and no hydrogen. Both glasses were melted and quenched together, with walls to keep their cations from mixing, on the learned potential NEP89, and then annealed on the learned potential PET-MAD, while a restraint kept the layers from polarising along the normal. This one was chosen from 8 that r²SCAN relaxed, by their energies, gaps, built-in fields and odd coordinations. It was quenched as InGaZnO₄, and In then replaced half of the Ga, evenly in depth and on the sites with more neighbours. r²SCAN aged it by keeping whichever of 882 local disturbances lowered it, and relaxed its atoms and its period at a fixed area. The glass rearranged on that replacement, with atoms moving by up to 2.1 Å, so a site may have other neighbours than in the InGaZnO₄ stack. It is one model of many possible local structures.", "method": "Plane-wave PAW DFT in our DFT code, with waves that fade out about a cutoff of 510 eV and end at 561, the one k-point (¼, ¼, ¼) and 0.01 eV of Gaussian smearing. A model of springs sketched routes for this step, with its possible partners and the sides from which they meet. A learned potential followed those, and proposed 4 routes. The meta-GGA r²SCAN took a single point at each one's top, and relaxed the ends of each, with all atoms free in a fixed lattice. It ran a climbing-image nudged elastic band of five inner images on 2 of them, and the one with about the lowest top is given, with a preference for the named bonds and for low ends. The screened hybrid HSE06 then relaxed that route's ends and band again. The values in the double range-separated hybrid HISS are single points on HSE06's structures. A charge's periodic images are removed by this study's own solution of Komsa and Pasquarello's model for layered dielectrics. In each structure that model's Gaussian charge was moved across the layers by its fitted dipole over that charge, and by 4 Å at most. The dipole was fitted again there, and that correction is the one used unless it gave a lower energy. A band edge is the bulk's in the same functional, lined up by the potential in its layer. Every functional's start, top and end were solved with a search for lower electronic states. This is one step at one site of one model, and another mechanism can be lower. The energies have no vibrations, tunnelling or temperature.", "known_errors": "Against 10 measured activation energies of H₂'s reaction with dangling bonds and of the H's loss, with zero-point terms, HSE06 was 0.35 eV off on average (16% of their size). That missed our marks, but beat predicting no change between like cases. The others' mean misses were: HISS 0.36 eV (17%), r²SCAN 0.39 eV (18%). At the Si and Ge of a channel, its barriers counted from H₂ in the gas were on average 0.33 eV too low (21%), and its energies to free an H atom 0.48 eV too high (18%). Some of the measured barriers count from H₂ dissolved in the oxide, which could move that first error by 0.1 eV (6%) either way. Those are all in Si, SiGe, SiC or SiO₂, and no other material's, passivant's or step's energy was checked. In 162 cases drawn at random, a wider search from another seed found a top over 0.1 eV lower in r²SCAN for 11, by up to 1.05 eV (65% of its barrier). In 124 cases, VASP's r²SCAN barrier on the same structures differed by 0.01 eV on average (0.9%).", "notes": ["In r²SCAN another route's start, with the reactants placed otherwise, lies 0.32 eV under this one's, so the barrier from there is that much higher.", "In r²SCAN another route's end, with the products placed otherwise, lies 0.33 eV under this one's, so the barrier from there is that much higher."], "conventions": "The reaction energy is the end's less the start's. Each is this route's own local minimum, with the reactants or the products side by side, and their lowest form can lie well under it. Atoms keep their numbers in the clean stack, but for added ones and the site's own H, which follow those, and z runs across the layers. Each near atom is given in one periodic image, so a bond may cross the cell's edge. An IAO charge is an atom's charge in our DFT code's intrinsic atomic orbitals. This thin cell's gap is wider than the bulk's, so it can hold a carrier on atoms that it would leave in a thick layer.", "bonds_in_HSE06": {"broken": ["Al177–H271", "Al181–H271", "O236–H272"], "formed": ["Al150–O236", "Al177–O197", "H271–H272"]}, "barrier_eV": {"HSE06": 1.19, "HISS": 1.25, "r²SCAN": 1.08}, "reverse_barrier_eV": {"HSE06": 0.45, "HISS": 0.48, "r²SCAN": 0.4}, "reaction_energy_eV": {"HSE06": 0.74, "HISS": 0.77, "r²SCAN": 0.68}, "agreement_of_the_functionals": {"spread_of_the_barrier": "0.17 eV, or 14% of HSE06's barrier", "all_give_the_reaction_energy_one_sign": true}, "paths": {"HSE06": {"distance_along_it_angstrom": [0.0, 1.53, 2.91, 4.1, 5.04, 6.43, 7.52], "uncorrected_energy_eV": [0.0, 0.16, 0.7, 1.27, 1.21, 0.91, 0.77], "lengths_angstrom": {"O73–H272": [1.56, 1.46, 0.97, 1.46, 2.0, 2.3, 2.45], "Al150–O236": [2.79, 2.82, 2.21, 2.11, 2.1, 2.12, 2.11], "Al160–H271": [2.86, 3.02, 3.2, 3.03, 3.19, 3.19, 3.24], "Al177–O197": [2.88, 2.93, 2.74, 1.93, 1.91, 1.92, 1.92], "Al177–H271": [1.66, 1.68, 1.78, 2.63, 2.51, 2.68, 2.8], "Al181–H271": [1.72, 1.73, 1.77, 1.8, 2.05, 2.38, 2.54], "O236–H272": [1.0, 1.03, 2.49, 3.08, 3.54, 4.11, 4.3], "H271–H272": [2.77, 2.72, 1.71, 0.86, 0.77, 0.76, 0.77]}}, "r²SCAN": {"distance_along_it_angstrom": [0.0, 1.34, 2.62, 3.72, 4.72, 5.84, 6.9], "uncorrected_energy_eV": [0.0, 0.14, 0.76, 1.18, 1.11, 0.86, 0.72], "lengths_angstrom": {"O73–H272": [1.55, 1.29, 0.97, 1.46, 2.06, 2.25, 2.47], "Al150–O236": [2.81, 2.83, 2.24, 2.14, 2.12, 2.14, 2.14], "Al160–H271": [2.9, 3.06, 3.2, 3.03, 3.21, 3.18, 3.26], "Al177–O197": [2.91, 2.94, 2.47, 1.94, 1.92, 1.93, 1.93], "Al177–H271": [1.65, 1.68, 1.92, 2.61, 2.52, 2.62, 2.8], "Al181–H271": [1.72, 1.73, 1.73, 1.81, 2.08, 2.32, 2.57], "O236–H272": [1.01, 1.13, 2.44, 3.09, 3.59, 4.01, 4.33], "H271–H272": [2.78, 2.7, 1.72, 0.86, 0.76, 0.76, 0.77]}}}, "hydrogen's_vibrations_in_r²SCAN": {"moving_atoms_with_all_others_held": ["H271", "H272"], "harmonic_modes_per_cm": {"start": [742, 916, 1061, 1326, 1924, 2787], "top": [161, 525, 992, 1147, 1572, 2637], "end": [305, 513, 563, 702, 841, 3828]}, "note": "The top's unstable mode needs atoms that are held here, so it isn't among these, and the top's zero-point term keeps a mode too many.", "zero_point_energy_to_add_eV": {"barrier": {"H": -0.107, "D": -0.076}, "reverse_barrier": {"H": 0.017, "D": 0.012}, "reaction_energy": {"H": -0.124, "D": -0.088}}}, "rates": {"about": "Estimates as (kT/h) exp(−barrier/kT), with any zero-point term above, and with no entropy or tunnelling. They are for atoms that already lie as at that end, so the supply of a reactant isn't in them. A barrier under 0.15 eV has none, nor has a path with no top between its ends, or an end that is held or that lies over a dip. The isotope ratio is from the harmonic partition functions of the modes above. An error of 0.1 eV is a factor of 18 at 125 °C, and of 6 at 400 °C.", "forward at 125 °C": {"log10_per_second": {"HSE06": -0.8, "HISS": -1.5, "r²SCAN": 0.6}, "spread_in_decades": 2.1, "rate_over_that_with_D_for_every_moving_H": 1.9}, "forward at 400 °C": {"log10_per_second": {"HSE06": 5.0, "HISS": 4.6, "r²SCAN": 5.9}, "spread_in_decades": 1.3, "rate_over_that_with_D_for_every_moving_H": 1.3}, "reverse at 125 °C": {"log10_per_second": {"HSE06": 7.0, "HISS": 6.6, "r²SCAN": 7.6}, "spread_in_decades": 1.0, "rate_over_that_with_D_for_every_moving_H": 1.0}, "reverse at 400 °C": {"log10_per_second": {"HSE06": 9.7, "HISS": 9.4, "r²SCAN": 10.0}, "spread_in_decades": 0.6, "rate_over_that_with_D_for_every_moving_H": 1.1}}, "electrons_in_HSE06": {"gap of amorphous In₃GaZn₂O₈, eV": 2.26, "start": {"iao_charges": {"H271": -0.27, "H272": 0.37, "Al177": 1.28, "Al181": 1.23, "Al160": 1.35, "O73": -0.9}}, "top": {"iao_charges": {"H271": -0.12, "H272": 0.19, "Al177": 1.35, "Al181": 1.31, "Al160": 1.35, "O73": -0.9}}, "end": {"iao_charges": {"H271": 0.14, "H272": -0.07, "Al177": 1.34, "Al181": 1.29, "Al160": 1.35, "O73": -0.9}}}, "ends_in_HSE06": {"start": [{"atom": "H271", "bonds_angstrom": {"Al177": 1.659, "Al181": 1.719}, "bond_angles_degrees": [133.3]}, {"atom": "H272", "bonds_angstrom": {"O236": 0.999}}, {"atom": "Al177", "bonds_angstrom": {"H271": 1.659, "O222": 1.721, "O214": 1.734, "O267": 1.8}, "bond_angles_degrees": [101.7, 104.1, 104.3, 110.7, 110.9, 122.8]}, {"atom": "Al181", "bonds_angstrom": {"H271": 1.719, "O135": 1.736, "O114": 1.778, "O208": 1.816, "O73": 2.041}}, {"atom": "Al160", "bonds_angstrom": {"O73": 1.73, "O89": 1.736, "O244": 1.777, "O255": 1.885}, "bond_angles_degrees": [101.0, 103.3, 106.9, 109.8, 116.7, 119.3]}, {"atom": "O73", "bonds_angstrom": {"Al160": 1.73, "Al166": 1.822, "Al181": 2.041}, "bond_angles_degrees": [88.6, 122.7, 139.2]}], "end": [{"atom": "H271", "bonds_angstrom": {"H272": 0.766}}, {"atom": "H272", "bonds_angstrom": {"H271": 0.766}}, {"atom": "Al177", "bonds_angstrom": {"O222": 1.717, "O214": 1.763, "O267": 1.779, "O197": 1.919}, "bond_angles_degrees": [85.1, 90.2, 107.5, 113.8, 124.6, 127.7]}, {"atom": "Al181", "bonds_angstrom": {"O135": 1.723, "O114": 1.754, "O208": 1.784, "O73": 1.882}, "bond_angles_degrees": [82.9, 92.6, 96.0, 113.4, 115.7, 149.1]}, {"atom": "Al160", "bonds_angstrom": {"O73": 1.739, "O89": 1.746, "O244": 1.779, "O255": 1.89}, "bond_angles_degrees": [99.9, 106.3, 107.5, 107.6, 113.9, 121.7]}, {"atom": "O73", "bonds_angstrom": {"Al160": 1.739, "Al166": 1.854, "Al181": 1.882}, "bond_angles_degrees": [88.2, 130.0, 132.9]}]}, "near_atoms_in_HSE06_angstrom": {"start": {"H272": [-0.53, 0.56, -1.62], "H271": [1.04, -0.24, 0.52], "O73": [-1.16, -0.28, -0.47], "Al181": [-0.26, 0.76, 1.04], "Al160": [-0.87, -1.96, -0.74], "O208": [-1.35, 2.01, 0.3], "O135": [-1.18, -0.19, 2.16], "Al166": [-2.56, 0.88, -0.38], "O89": [-0.54, -2.76, 0.77], "O267": [2.19, 1.6, -1.06], "O236": [-0.41, 1.21, -2.37], "Al158": [0.89, 2.37, -1.98], "O114": [0.81, 1.96, 1.8], "O244": [0.42, -2.45, -1.87], "Al177": [2.52, 0.08, -0.15], "Ga5": [-0.98, -2.03, 2.64], "O222": [2.96, -1.4, -0.91], "Al151": [-1.88, 0.44, -3.42], "O139": [-3.03, 0.91, -2.05], "O214": [3.55, 0.39, 1.22], "O255": [-2.4, -2.52, -1.67], "O217": [-0.71, -0.95, -3.82], "O209": [-3.89, 0.74, 0.72], "In28": [2.65, 1.7, 2.71], "O93": [2.46, -2.18, 2.6], "Al161": [-0.24, -2.69, -3.52], "Al152": [3.7, 2.71, -1.11], "Al191": [-2.73, -4.1, -0.9], "O197": [4.98, 1.48, -0.71], "Zn46": [-0.04, 3.49, 2.52], "Al150": [-0.28, 2.88, -4.6], "Al162": [4.35, -1.52, -2.09], "O86": [-1.26, -5.1, -0.89], "O207": [4.4, 0.16, -2.96], "Al148": [5.29, 1.06, 1.05]}, "top, those over 0.1 Å from the start": {"H272": [0.0, 0.0, 0.0], "H271": [0.73, 0.22, 0.4], "O73": [-1.27, -0.41, -0.58], "Al181": [-0.3, 1.21, 1.5], "O135": [-1.19, -0.08, 2.21], "O89": [-0.44, -2.72, 0.79], "O267": [2.25, 1.65, -1.12], "O236": [-0.53, 1.52, -2.62], "O114": [0.94, 2.29, 1.94], "Al177": [3.21, 0.29, -0.49], "O222": [3.09, -1.34, -0.96], "Al151": [-1.82, 0.44, -3.28], "O255": [-2.41, -2.6, -1.74], "Al152": [3.72, 2.83, -1.19], "O197": [4.82, 1.34, -0.72], "Zn46": [0.92, 4.17, 2.83], "Al150": [-0.3, 2.74, -4.33], "Al162": [4.4, -1.64, -2.16], "O86": [-1.24, -5.0, -0.9]}, "end, those over 0.1 Å from the start": {"H272": [1.14, -0.6, 0.69], "H271": [1.49, -0.86, 1.31], "O73": [-1.05, -0.19, -0.34], "Al181": [-0.39, 0.83, 1.1], "Al160": [-0.82, -1.88, -0.71], "O208": [-1.43, 2.09, 0.39], "O135": [-1.2, -0.15, 2.26], "O267": [2.24, 1.67, -1.11], "O236": [-0.53, 1.54, -2.65], "Al177": [3.23, 0.31, -0.53], "O222": [3.1, -1.34, -0.97], "Al151": [-1.81, 0.48, -3.35], "Al152": [3.72, 2.88, -1.17], "O197": [4.82, 1.37, -0.74], "Al150": [-0.29, 2.76, -4.35], "Al162": [4.42, -1.62, -2.2]}}, "other_routes_in_r²SCAN": ["Its top lies 0.31 eV over the given one's."], "run_times": ["r²SCAN relaxation in our DFT code (270 atoms): 64 s on 16 vCPUs (AMD EPYC).", "r²SCAN single point with a search for lower states in our DFT code, 4 runs (270 to 271 atoms): 129 to 193 s each on 16 vCPUs (AMD EPYC, Intel Xeon).", "sketches of the reaction's routes from a model of springs: 6 s on 2 vCPUs (AMD EPYC).", "searches for saddles and their ends with a learned potential, and not DFT (271 atoms): 171 s on one shared H100.", "r²SCAN single point in our DFT code, 4 runs (271 atoms): 46 to 143 s each on 16 vCPUs (AMD EPYC, Intel Xeon).", "r²SCAN relaxation of a reaction's end in our DFT code, 8 runs (271 atoms): 113 to 485 s each on 16 vCPUs (AMD EPYC, Intel Xeon).", "r²SCAN elastic band in our DFT code, 2 runs (271 atoms): 2,144 to 2,356 s each on 16 vCPUs (Intel Xeon).", "HSE06 relaxation in our DFT code (270 atoms): 32 s on one H200.", "HSE06 single point with a search for lower states in our DFT code (270 atoms): 598 s on 32 vCPUs (AMD EPYC).", "HSE06 relaxation of a reaction's end in our DFT code, 2 runs (271 atoms): 19 to 23 s each on one H200.", "HSE06 elastic band in our DFT code (271 atoms): 116 s on one H200.", "HSE06 single point with a search for lower states in our DFT code, 3 runs (271 atoms): 35 s each on one H200.", "HISS single point with a search for lower states in our DFT code, 3 runs (271 atoms): 53 to 68 s each on one H200.", "HISS single point with a search for lower states in our DFT code (270 atoms): 909 s on 32 vCPUs (Intel Xeon).", "r²SCAN displacements of hydrogen in our DFT code, 3 runs (271 atoms): 408 to 473 s each on 16 vCPUs (AMD EPYC, Intel Xeon)."]}